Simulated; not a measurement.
{"formula": "Ag5ZnGa4", "space_group": "C2/m", "property": "plasma frequency and Fermi velocity", "method": {"name": "r²SCAN", "program": "The DFT code and BoltzTraP2 26.3.1", "known_error": "In our tests on 28 metals, its plasma frequencies missed the measured ones by 13% in the median and were mostly too high, most of all in the magnets Fe and FeSn, at 1.7 and 2.6 times the measured."}, "notes": ["BoltzTraP2 interpolated the bands from 6995 irreducible k-points. The sums over the Fermi surface are at 300 K, without spin–orbit coupling. The plasma frequency is Drude's, unscreened. All electrons are taken to have one mean free path λ, which isn't calculated. Correlations that make electrons heavier are left out."], "structure": {"cell": {"a": 13.423, "b": 3.004, "c": 8.695, "beta": 90.14}, "sites": [["Ag", "2a", 0, 0, 0], ["Ag", "4i", 0.3232, 0, 0.0807], ["Ag", "4i", 0.3315, 0, 0.4411], ["Zn", "2c", 0, 0, 0.5], ["Ga", "4i", 0.165, 0, 0.2602], ["Ga", "4i", 0.492, 0, 0.2533]], "relaxed_in": "r²SCAN", "starting_structure": "a calculated one from the Alexandria database"}, "values": {"plasma_frequency_eV": 6.42, "rms_fermi_velocity_1e5_m_per_s": 9.85, "resistivity_times_mean_free_path_1e-16_ohm_m2": 12.3, "lowest_plasma_frequency_eV": 5.89, "highest_plasma_frequency_eV": 7.28, "resistivity_times_mean_free_path_along_best_axis_1e-16_ohm_m2": 9.97, "resistivity_times_mean_free_path_along_worst_axis_1e-16_ohm_m2": 14.2}, "ground_state": {"method": "r²SCAN", "program": "dft", "energy_above_hull_meV_per_atom": 96, "magnetic_order": "none"}, "notes_on_the_results": {"notes": ["The plasma frequency is 7.28 eV along b, 6.00 at 5° from [10−1] and 5.89 at 28° from the normal to the ab plane, with a root mean square of 6.42. On their own k-mesh, these sums have 0.29 states per eV and atom at the Fermi level.", "The resistivity times λ is 9.97 × 10⁻¹⁶ Ω m² along b, 13.8 at 15° from a and 14.2 at 15° from the normal to the ab plane, with a harmonic mean of 12.3."]}, "run_times": {"this_property": ["r²SCAN single point with band energies, 17 runs (10 atoms, 270 k-points): from 6 s (bands at 128 k-points) to 84 s (bands at 845 k-points) on 16 vCPUs, summing to 7.4 min.", "BoltzTraP2, band interpolation and Boltzmann transport, 4 runs (10 atoms, 6 bands): from 23 s (128 irreducible k-points) to 71 s (2,492 irreducible k-points) on 4 vCPUs (AMD EPYC), summing to 2.4 min.", "BoltzTraP2, band interpolation and Boltzmann transport (10 atoms, 6 bands, 6,995 irreducible k-points): 2.2 min on 32 vCPUs (Intel Xeon).", "Together these used 3.3 vCPU-hours."]}}